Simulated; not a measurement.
{"formula": "Mg3As2", "space_group": "Ia-3", "property": "point defect", "of": {"defect": "Mn on Mg's site"}, "method": {"name": "HSE06 supercell at one k-point, with the atoms held where r²SCAN left them after a search in PBEsol, and corrected for its size", "program": "VASP 6.6.1, with our DFT code for the band gap and the permittivities, and pydefect 0.10.1 for the correction", "known_error": "Twelve levels of V to Ni in five semiconductors, none an oxide or halide, lay 0.2 eV too near the valence band on average and up to 0.75."}, "notes": ["Where Mn has a partly filled d or f shell, its levels are less sure, since its structures and spins come from semilocal functionals, and a hybrid too can misplace such a shell.", "Only the nearest neighbours are listed, so longer bonds may be left out.", "The remaining notes are on the crystal's structure and ground state.", "The gap in r²SCAN is typically 20 to 30% too narrow, by our tests."], "caution": "Some of these results are doubtful; see the notes after them.", "structure": {"cell": {"a": 12.362}, "sites": [["Mg", "48e", 0.105, 0.1357, 0.6295], ["As", "8a", 0, 0, 0], ["As", "24d", 0.2722, 0, 0.25]], "relaxed_in": "r²SCAN", "starting_structure": "a calculated one from the Materials Project"}, "values": {"host_band_gap_eV": 2.05, "stable_charges": null, "transition_levels": [{"charges": "+1/0", "above_valence_band_eV": null, "below_conduction_band_eV": null}]}, "ground_state": {"method": "r²SCAN", "program": "our DFT code", "energy_above_hull_meV_per_atom": 0, "magnetic_order": "none"}, "notes_on_the_results": {"notes": ["Charges from +3 to −3 were calculated, in a supercell of 80 atoms whose images lie 12.4 Å apart. There, at one mean-value k-point, away from Γ, VASP relaxed 40 defect structures with PBEsol, and then, with r²SCAN, the best at each charge that the defect held. A relaxation stops, often at its first step in the second functional, once it is predicted to gain under 4 meV more in the first or 8 meV in the second, and that gain is counted. One that runs out of steps may have up to 50 meV left. The size correction (after Kumagai and Oba) uses a static permittivity of 11.7.", "VASP then ran HSE06 on six of the defect's structures and on the perfect cell, with the atoms held. Those are the states that were stable in r²SCAN or might become so, with any other spin that lay lowest in PBEsol but that neither of the two could hold, and the hybrid hasn't tested any other charge. The valence-band top is the perfect cell's highest level, moved by r²SCAN's step from its k-point to the true top, and the gap of 2.1 eV is HSE06's by our DFT code.", "A carrier is widely spread in the hybrid. In so small a cell its exchange with itself and the size correction then make its level too deep, so that isn't settled.", "As the Fermi level rises through the gap, the defect's charge seems to go from +1 to 0. (+1/0) isn't settled, and came out 0.02 eV above the valence-band top and 2.03 eV below the conduction-band bottom. No negative state was found to be stable in the gap (though the crossing (0/−1) lies only 0.38 eV inside the conduction band).", "Counting from the valence-band top, the study from r²SCAN's energies, in the same gap, has no level in the gap.", "At a charge of +1, with four unpaired electrons and 91% of the atoms' spin on one Mn, it has 4 As at 2.59 Å, where Mg had 4 As at 2.61 to 2.71 Å. At a charge of 0, with five unpaired electrons and 98% of the atoms' spin on one Mn, it has 4 As at 2.61 to 2.64 Å, where Mg had 4 As at 2.61 to 2.71 Å.", "In HSE06 some of the charge is in a band at a charge of −3, so that state is left out.", "At a charge of +1 a carrier has a wide orbital, which in so small a cell gains up to 0.07 eV too much by exchange with itself, so it may be bound that much less."]}, "run_times": {"this_property": ["Our DFT code, r²SCAN single point (40 atoms, 3×3×3 k-mesh): 24 s on 4 vCPUs (Intel Xeon).", "Our DFT code, HSE06 single point (40 atoms, 2×2×2 k-mesh): 64 s on 32 vCPUs (Intel Xeon).", "Our DFT code, r²SCAN single point with band energies (40 atoms, 3×3×3 k-mesh, bands at 4 k-points): 10 s on 16 vCPUs (Intel Xeon).", "Our DFT code, r²SCAN DFPT Γ-point phonons, permittivity and Born charges with their ground state (40 atoms, 3×3×3 k-mesh, further k-points of its own for the field's response): 2.6 min on 16 vCPUs (AMD EPYC).", "pydefect, finite-size charge corrections, 48 runs: 2 to 4 s each on 4 vCPUs, summing to 1.9 min.", "Its runs, timed or not, include those on the perfect crystal, and the semilocal search for the defect's structures."]}}